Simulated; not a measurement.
{"formula": "NaY2PaSe6", "space_group": "R3", "property": "orbital make-up of the electronic states", "method": {"name": "r²SCAN+rVV10, with Löwdin's projections of the states", "program": "our DFT code", "known_error": "In our tests on 61 crystals, our DFT code and VASP agreed within 0.05 eV on a centre and 1 point on a share nine times in ten, but another choice of orbitals often changes a share by 10 to 60% of itself, and typically moves a centre by 0.1 eV, or by 0.3 for an early metal's d and 0.7 for a metal's p."}, "notes": ["Our DFT code projects the states on free atoms' orbitals, made orthogonal by Löwdin's method, and our own script averages over energy, so counts and shares are approximate.", "A shell's centre is the mean energy of the middle 80% of its filled states, over all its element's atoms, and its marks are the means around their 10% and 90% points. Its count includes its share of the bonds, so a formally empty shell has one too.", "In reality the 5f states of Pa are much changed by spin–orbit coupling and by correlation, which are left out, so their figures are only a rough guide.", "The shares of the highest filled and the lowest empty state are means over any states that are degenerate with them. Those within 0.3 eV can differ, since a flatter band nearby can outweigh that state.", "The rest of the states lies in shells that aren't named, such as most elements' outer s, or in no orbital, as between the atoms. Most metals' empty p shells aren't projected on, so their neighbours' counts and shares take in part of that weight.", "The d shells of Y and Pa are wide enough to take in part of the neighbours' states, so their weight in the filled states can be too high.", "These states are calculated without spin–orbit coupling, which would split Se 4p.", "The remaining notes are on the crystal's structure and ground state.", "Few compounds of Pa have been made, so a missing competing phase is likelier than usual.", "The gap in r²SCAN+rVV10 is typically 20 to 30% too narrow, by our tests.", "With spin–orbit coupling a gap in r²SCAN+rVV10 is usually too narrow, so it needn't be nearer the real one than the gap without."], "structure": {"cell": {"a": 7.164, "c": 19.398}, "sites": [["Na", "3a", 0, 0, 0], ["Y", "3a", 0, 0, 0.1994], ["Y", "3a", 0, 0, 0.7099], ["Pa", "3a", 0, 0, 0.5158], ["Se", "9b", 0.0086, 0.3576, 0.7748], ["Se", "9b", 0.0492, 0.6911, 0.2745]], "relaxed_in": "r²SCAN+rVV10", "starting_structure": "a calculated one from the Alexandria database"}, "values": {"filled_shells": {"Y 4d": {"electrons_per_atom": 1.7, "centre_eV": null, "lower_mark_eV": null, "upper_mark_eV": -0.6}, "Pa 6d": {"electrons_per_atom": 2.7, "centre_eV": null, "lower_mark_eV": null, "upper_mark_eV": -1.0}, "Pa 5f": {"electrons_per_atom": 1.7, "centre_eV": -0.68, "lower_mark_eV": -2.5, "upper_mark_eV": -0.1}, "Se 4p": {"electrons_per_atom": 4.6, "centre_eV": -1.34, "lower_mark_eV": -2.7, "upper_mark_eV": -0.2}}, "shares_within_0.3_eV_of_the_valence_band_top_percent": {"Se 4p": 84, "Pa 5f": 9, "Y 4d": 4, "Pa 6d": 1, "the rest": 2}, "shares_within_0.3_eV_of_the_conduction_band_bottom_percent": {"Pa 5f": 90, "Y 4d": 5, "Se 4p": 3, "Pa 6d": 1, "the rest": 1}, "shares_of_the_highest_filled_state_percent": {"Se 4p": 87, "Pa 5f": 8, "Y 4d": 2, "Pa 6d": 1, "the rest": 1}, "shares_of_the_lowest_empty_state_percent": {"Pa 5f": 93, "Y 4d": 5, "Se 4p": 1, "the rest": 1}}, "ground_state": {"method": "r²SCAN+rVV10", "program": "our DFT code", "energy_above_hull_meV_per_atom": 56, "magnetic_order": "none"}, "notes_on_the_results": {"notes": ["Part of Y 4d lies far down, among the s bands, which pull its lower mark down to −10.1 eV, and can pull its centre too, which comes out at −2.42 eV, so neither is given as a value.", "Part of Pa 6d lies far down, among the s bands, which pull its lower mark down to −11.5 eV, and can pull its centre too, which comes out at −3.40 eV, so neither is given as a value.", "Energies are from the valence-band top, and states are counted down to −12 eV, or −17 for Y 4d, Pa 6d and Se 4p. A shell may have gaps between its marks, so its centre is a mean and needn't be a level. Weight in a distant band can pull a mark far out, and the centre too."]}, "run_times": {"this_property": ["Our DFT code, r²SCAN+rVV10 single point with density of states (10 atoms, 5×5×5 k-mesh, 10×10×10 k-mesh for the density of states): 78 s on 16 vCPUs (Intel Xeon)."]}}